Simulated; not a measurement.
{"material": "amorphous Dy₀.₈Si₀.₂O₁.₆ on InP", "family": "amorphous insulators on silicon, germanium and other cubic channels", "design": {"channel": "InP", "host": "Dy", "guest": "Si", "share": 0.2, "nitrogen": 0}, "what": "one periodic stack of amorphous Dy₀.₈Si₀.₂O₁.₆ and InP(001), with two interfaces", "formula": "Dy44In48O100P40Si11", "method": "A stack is periodic, with two abrupt interfaces on InP(001), and has no native oxide, interlayer, hydrogen or fixed charge. Both of the channel's faces end in In. The insulator has just enough extra anions to take the electrons of the faces' cut bonds. The insulator was melted and quenched between the faces by the learned potential PET-MAD, with every mass set to 25 u, under restraints that keep the channel whole, its back bonds free of anions, the anions apart and the film unpolarised. Then r²SCAN relaxed it for up to about eight steps at one k-point, with the channel's inner planes held, and lined up the two sides by the potentials at their atoms. The insulator's edges are medians over 6 cells of the glass alone, which PET-MAD quenched and r²SCAN relaxed. They are from PBE0 with 1/ε∞ of exact exchange, in one snapshot of PET-MAD's zero-point and 300 K vibrations. The channel's edges are HSE06's at r²SCAN's lattice, with the valence edge raised as spin–orbit coupling raises r²SCAN's. The code is our DFT code, but for the channel's lattice and spin–orbit shift and the glass's ε∞, which are VASP's.", "check_against_measurements": {"summary": "This method failed its check, against internal photoemission from one group on 12 channels and photoemission from seven groups on silicon. Between channels, a change in the insulator's conduction edge over the channel's valence edge was 0.68 eV off (root mean square), where 0.5 was allowed and predicting no change gives 0.70. A change of insulator was 0.69 eV off for electrons, against 0.64, and 0.87 for holes, against 0.92. Without silica, both were about twice as far off as predicting no change. Against internal photoemission, the conduction edges of insulators other than silica lay 0.5 eV too low on silicon, on average, and 0.5 eV too high on germanium. Barriers for holes were 0.7 eV too high on average, and Al₂O₃'s and HfO₂'s on silicon 0.9 to 2.3 eV too high. Nine of the alloy channels weren't compared, SiGe among them. The channel's gap, which the barrier for electrons subtracts, is unchecked, as are the density, the permittivity and the bonds.", "properties": {}}, "known_limit": "Where our DFT code holds a lanthanide's 4f shell in the core, it uses pslibrary's PAW files with an added f projector. That projector was set by agreement with VASP, so a repeat in VASP isn't wholly independent.", "caveats": ["The potential feels no long-range field, and it sets where the ions near the interface end up, and so the interface's dipole. Melting eight pairs again in r²SCAN moved their mean barriers by up to 0.7 eV, and the standard errors leave that out.", "A stack has a gap if r²SCAN gives it over 0.3 eV at its one k-point. The others are averaged in, and the mean is unsound if they are the majority.", "The learned potential treated Dy as Y. DFT has Dy with its 4f shell in the core, so the edges leave out any 4f levels.", "By our own rule, a cell is partly crystallised if its cations' strongest Bragg peak is over half a perfect crystal's. Glassy ones have 0.15 to 0.4 of it, and some lie between.", "The hybrid's gaps of these glasses can miss those of real films by about 2 eV either way. Silica's is 9.9 eV against a measured 8.9 (Afanas'ev and Stesmans, 2000)."], "this_stack": {"electron_barrier_ev": 2.668, "hole_barrier_ev": 2.124, "r2scan_gap_at_one_k_point_ev": 1.605}, "mean_of_all_stacks": {"electron_barrier_ev": 2.626, "hole_barrier_ev": 2.166, "percent_with_a_gap": 100.0}, "partly_crystallised": false, "strongest_bragg_peak_of_the_cations": 0.207, "mean_atom_of_the_channel_faces": {"bonds_to_insulator_anions": 2.375, "bonds_to_insulator_cations": 0.125, "bonds_along_the_face": 0.0, "share_with_under_four_bonds": 0.0}, "largest_force_left_ev_angstrom": 0.118, "quench_ps": 13.8, "structure_from_learned_potential": {"lattice_angstrom": [[11.81, 0.0, 0.0], [0.0, 11.81, 0.0], [0.0, 0.0, 33.474]], "sites_fractional": [["In", 0.9749, 0.0125, 0.4443], ["In", 0.2726, 0.2547, 0.4399], ["In", 0.0078, 0.4733, 0.4403], ["In", 0.2795, 0.8001, 0.4421], ["In", 0.5097, 0.9799, 0.4521], ["In", 0.801, 0.2428, 0.461], ["In", 0.5414, 0.5499, 0.4373], ["In", 0.756, 0.7959, 0.4429], ["P", 0.1384, 0.3658, 0.3951], ["P", 0.3936, 0.1163, 0.4013], ["P", 0.1272, 0.8968, 0.4014], ["P", 0.3735, 0.6383, 0.3996], ["P", 0.6423, 0.3791, 0.407], ["P", 0.867, 0.1381, 0.3962], ["P", 0.6239, 0.8864, 0.3933], ["P", 0.8857, 0.6277, 0.4037], ["In", 0.0017, 0.2503, 0.352], ["In", 0.2589, 0.009, 0.3539], ["In", 0.0051, 0.7517, 0.356], ["In", 0.2549, 0.5061, 0.3532], ["In", 0.5112, 0.257, 0.3576], ["In", 0.7515, 0.0062, 0.3513], ["In", 0.5025, 0.7536, 0.352], ["In", 0.7566, 0.5036, 0.3568], ["P", 0.125, 0.125, 0.3087], ["P", 0.375, 0.375, 0.3087], ["P", 0.125, 0.625, 0.3087], ["P", 0.375, 0.875, 0.3087], ["P", 0.625, 0.125, 0.3087], ["P", 0.875, 0.375, 0.3087], ["P", 0.625, 0.625, 0.3087], ["P", 0.875, 0.875, 0.3087], ["In", 0.0, 0.0, 0.2646], ["In", 0.25, 0.25, 0.2646], ["In", 0.0, 0.5, 0.2646], ["In", 0.25, 0.75, 0.2646], ["In", 0.5, 0.0, 0.2646], ["In", 0.75, 0.25, 0.2646], ["In", 0.5, 0.5, 0.2646], ["In", 0.75, 0.75, 0.2646], ["P", 0.125, 0.375, 0.2205], ["P", 0.375, 0.125, 0.2205], ["P", 0.125, 0.875, 0.2205], ["P", 0.375, 0.625, 0.2205], ["P", 0.625, 0.375, 0.2205], ["P", 0.875, 0.125, 0.2205], ["P", 0.625, 0.875, 0.2205], ["P", 0.875, 0.625, 0.2205], ["In", 0.0, 0.25, 0.1764], ["In", 0.25, 0.0, 0.1764], ["In", 0.0, 0.75, 0.1764], ["In", 0.25, 0.5, 0.1764], ["In", 0.5, 0.25, 0.1764], ["In", 0.75, 0.0, 0.1764], ["In", 0.5, 0.75, 0.1764], ["In", 0.75, 0.5, 0.1764], ["P", 0.125, 0.125, 0.1323], ["P", 0.375, 0.375, 0.1323], ["P", 0.125, 0.625, 0.1323], ["P", 0.375, 0.875, 0.1323], ["P", 0.625, 0.125, 0.1323], ["P", 0.875, 0.375, 0.1323], ["P", 0.625, 0.625, 0.1323], ["P", 0.875, 0.875, 0.1323], ["In", 0.0005, 0.0007, 0.0882], ["In", 0.2545, 0.2437, 0.0879], ["In", 0.008, 0.4971, 0.0891], ["In", 0.2549, 0.7396, 0.0881], ["In", 0.5064, 0.9954, 0.0888], ["In", 0.7509, 0.2485, 0.0874], ["In", 0.5092, 0.4952, 0.087], ["In", 0.7433, 0.7528, 0.0883], ["P", 0.1397, 0.379, 0.045], ["P", 0.3817, 0.1152, 0.0452], ["P", 0.1168, 0.8615, 0.0459], ["P", 0.3894, 0.6262, 0.0436], ["P", 0.6315, 0.3664, 0.039], ["P", 0.8807, 0.1288, 0.0425], ["P", 0.6313, 0.8828, 0.0409], ["P", 0.8733, 0.6207, 0.0486], ["In", 0.0113, 0.2579, 0.0017], ["In", 0.2566, 0.9755, 0.0072], ["In", 0.9612, 0.7677, 0.0042], ["In", 0.3014, 0.4637, 0.0029], ["In", 0.5061, 0.2271, 0.9964], ["In", 0.7594, 0.0135, 0.9945], ["In", 0.4889, 0.7788, 0.9982], ["In", 0.7896, 0.4766, 0.0024], ["O", 0.2644, 0.5212, 0.5628], ["O", 0.1206, 0.5601, 0.4763], ["O", 0.1607, 0.9756, 0.9472], ["O", 0.0747, 0.2395, 0.7354], ["O", 0.6188, 0.2799, 0.6673], ["O", 0.239, 0.7006, 0.6334], ["Dy", 0.6519, 0.0382, 0.5307], ["O", 0.9806, 0.9796, 0.627], ["O", 0.838, 0.7155, 0.7236], ["Si", 0.8823, 0.0557, 0.6052], ["O", 0.4126, 0.9911, 0.6984], ["O", 0.8102, 0.6485, 0.8012], ["O", 0.5817, 0.8674, 0.794], ["O", 0.8362, 0.1494, 0.6383], ["O", 0.0299, 0.1634, 0.9385], ["O", 0.0796, 0.7747, 0.7983], ["O", 0.4642, 0.0525, 0.5103], ["Dy", 0.3113, 0.8358, 0.675], ["O", 0.3515, 0.8591, 0.7834], ["Si", 0.1244, 0.671, 0.6588], ["O", 0.4732, 0.5453, 0.4958], ["O", 0.9184, 0.3724, 0.4859], ["O", 0.9402, 0.5, 0.8769], ["Si", 0.127, 0.1439, 0.7659], ["O", 0.7471, 0.54, 0.9471], ["O", 0.2244, 0.562, 0.9606], ["Dy", 0.4826, 0.3175, 0.6267], ["O", 0.784, 0.5218, 0.6046], ["O", 0.4719, 0.2732, 0.5635], ["O", 0.6761, 0.8768, 0.9013], ["Dy", 0.5644, 0.732, 0.5152], ["Dy", 0.1478, 0.6594, 0.7475], ["Dy", 0.0539, 0.8452, 0.9089], ["Dy", 0.1421, 0.088, 0.6064], ["O", 0.6735, 0.2159, 0.5023], ["O", 0.324, 0.6882, 0.7197], ["O", 0.0067, 0.6587, 0.6363], ["O", 0.5814, 0.7755, 0.7194], ["O", 0.3905, 0.9323, 0.6232], ["Dy", 0.4676, 0.9974, 0.7643], ["Dy", 0.7638, 0.1648, 0.7922], ["Dy", 0.0407, 0.3257, 0.844], ["O", 0.4661, 0.2582, 0.8743], ["O", 0.8332, 0.9717, 0.7028], ["Dy", 0.6554, 0.0507, 0.9072], ["O", 0.4603, 0.1452, 0.8047], ["O", 0.9653, 0.0136, 0.8832], ["O", 0.9752, 0.5647, 0.757], ["Si", 0.9267, 0.1233, 0.9079], ["O", 0.6599, 0.9094, 0.4857], ["O", 0.6518, 0.1466, 0.8478], ["O", 0.6744, 0.4192, 0.8737], ["O", 0.1403, 0.3784, 0.8984], ["O", 0.6809, 0.476, 0.5407], ["O", 0.1794, 0.0273, 0.6698], ["Dy", 0.8243, 0.394, 0.9071], ["Dy", 0.8736, 0.4921, 0.5408], ["O", 0.4772, 0.7322, 0.65], ["O", 0.6432, 0.0543, 0.7468], ["Dy", 0.1784, 0.4005, 0.5994], ["O", 0.1886, 0.2475, 0.5672], ["O", 0.3962, 0.7131, 0.5491], ["O", 0.5838, 0.0195, 0.6473], ["O", 0.9949, 0.3878, 0.5757], ["Si", 0.5726, 0.6859, 0.6824], ["O", 0.8449, 0.9965, 0.7953], ["O", 0.1171, 0.7804, 0.6922], ["O", 0.5343, 0.6342, 0.8152], ["Dy", 0.3283, 0.1824, 0.5296], ["Dy", 0.4592, 0.7165, 0.7662], ["O", 0.1767, 0.9268, 0.8652], ["Dy", 0.9284, 0.3653, 0.7409], ["O", 0.9106, 0.8582, 0.4639], ["O", 0.6383, 0.6793, 0.5744], ["O", 0.6704, 0.6536, 0.8785], ["O", 0.1508, 0.5611, 0.6872], ["O", 0.2479, 0.026, 0.559], ["O", 0.5342, 0.5607, 0.7003], ["O", 0.9168, 0.3835, 0.9703], ["O", 0.401, 0.5168, 0.8989], ["Si", 0.1578, 0.1159, 0.9472], ["O", 0.8911, 0.3106, 0.8016], ["Dy", 0.0158, 0.9508, 0.6925], ["Dy", 0.6322, 0.3901, 0.719], ["Dy", 0.0769, 0.5398, 0.9237], ["O", 0.2562, 0.4579, 0.7577], ["O", 0.6061, 0.0991, 0.9693], ["Dy", 0.3349, 0.6673, 0.9225], ["O", 0.5071, 0.6739, 0.9505], ["O", 0.7646, 0.505, 0.7456], ["O", 0.8967, 0.4255, 0.677], ["Dy", 0.7111, 0.1195, 0.6877], ["Si", 0.6608, 0.5443, 0.5831], ["O", 0.335, 0.4395, 0.637], ["O", 0.2817, 0.6226, 0.8033], ["O", 0.7741, 0.9909, 0.5852], ["Dy", 0.3893, 0.6093, 0.6017], ["O", 0.3878, 0.3098, 0.4829], ["Dy", 0.0269, 0.7227, 0.4856], ["O", 0.1566, 0.6867, 0.888], ["O", 0.9858, 0.6978, 0.9484], ["O", 0.3622, 0.8774, 0.9674], ["O", 0.9197, 0.1237, 0.4891], ["Si", 0.5121, 0.1536, 0.8495], ["O", 0.4011, 0.35, 0.9684], ["O", 0.1752, 0.1905, 0.4863], ["Dy", 0.0328, 0.2367, 0.5232], ["O", 0.1148, 0.2615, 0.6452], ["O", 0.7732, 0.2555, 0.7323], ["Si", 0.8453, 0.6146, 0.7556], ["Dy", 0.3242, 0.3471, 0.9], ["Dy", 0.545, 0.359, 0.5131], ["O", 0.5489, 0.4947, 0.6054], ["O", 0.9229, 0.6513, 0.527], ["Dy", 0.014, 0.9687, 0.8178], ["Dy", 0.2898, 0.5947, 0.5068], ["Dy", 0.6276, 0.8493, 0.6142], ["O", 0.5643, 0.3818, 0.7789], ["O", 0.6887, 0.6962, 0.6564], ["Dy", 0.739, 0.8875, 0.7515], ["O", 0.8446, 0.8676, 0.9721], ["O", 0.3876, 0.154, 0.6441], ["Dy", 0.6641, 0.5127, 0.8174], ["Dy", 0.8512, 0.5997, 0.6606], ["O", 0.205, 0.7689, 0.4987], ["O", 0.3951, 0.3254, 0.711], ["O", 0.1683, 0.1507, 0.9939], ["O", 0.078, 0.0171, 0.7546], ["O", 0.5563, 0.8929, 0.5594], ["Dy", 0.7928, 0.7378, 0.9182], ["O", 0.2609, 0.1518, 0.9185], ["O", 0.0932, 0.1578, 0.8131], ["Dy", 0.3686, 0.9006, 0.5441], ["O", 0.1063, 0.4933, 0.8171], ["O", 0.921, 0.7755, 0.8724], ["O", 0.817, 0.1018, 0.9359], ["Dy", 0.3271, 0.97, 0.9044], ["O", 0.3013, 0.3892, 0.829], ["Dy", 0.2469, 0.1962, 0.6907], ["Dy", 0.9782, 0.6404, 0.8325], ["Dy", 0.3368, 0.5023, 0.6987], ["Si", 0.2394, 0.491, 0.8052], ["Si", 0.446, 0.0297, 0.6518], ["Dy", 0.935, 0.3052, 0.631], ["Dy", 0.5679, 0.7928, 0.8544], ["Dy", 0.2491, 0.788, 0.8318], ["O", 0.2644, 0.1551, 0.7567], ["O", 0.6548, 0.6647, 0.4638], ["O", 0.9051, 0.2368, 0.8818], ["O", 0.4821, 0.0369, 0.8758], ["O", 0.4216, 0.8402, 0.4769], ["O", 0.3883, 0.8038, 0.8782], ["Dy", 0.5792, 0.5321, 0.9148], ["O", 0.9653, 0.1395, 0.5777], ["Dy", 0.3919, 0.3057, 0.7771]]}, "structure_after_r2scan": {"lattice_angstrom": [[11.81, 0.0, 0.0], [0.0, 11.81, 0.0], [0.0, 0.0, 33.474]], "sites_fractional": [["In", 0.9672, 0.0087, 0.4435], ["In", 0.2584, 0.2465, 0.439], ["In", 0.9933, 0.4746, 0.4409], ["In", 0.2677, 0.782, 0.4385], ["In", 0.4988, 0.9679, 0.4488], ["In", 0.7864, 0.2356, 0.4592], ["In", 0.5358, 0.5437, 0.4363], ["In", 0.7474, 0.7907, 0.4435], ["P", 0.1278, 0.3665, 0.396], ["P", 0.387, 0.1143, 0.4003], ["P", 0.121, 0.8935, 0.4004], ["P", 0.3702, 0.6296, 0.3969], ["P", 0.6385, 0.3739, 0.4061], ["P", 0.8625, 0.1344, 0.3949], ["P", 0.6213, 0.882, 0.3921], ["P", 0.8755, 0.6262, 0.4028], ["In", 0.999, 0.2477, 0.3519], ["In", 0.2551, 0.0057, 0.3535], ["In", 0.0007, 0.748, 0.3563], ["In", 0.2488, 0.4997, 0.3528], ["In", 0.5073, 0.2536, 0.3574], ["In", 0.749, 0.0026, 0.3507], ["In", 0.4992, 0.7498, 0.3515], ["In", 0.7527, 0.5002, 0.3564], ["P", 0.125, 0.125, 0.3087], ["P", 0.375, 0.375, 0.3087], ["P", 0.125, 0.625, 0.3087], ["P", 0.375, 0.875, 0.3087], ["P", 0.625, 0.125, 0.3087], ["P", 0.875, 0.375, 0.3087], ["P", 0.625, 0.625, 0.3087], ["P", 0.875, 0.875, 0.3087], ["In", 0.0, 0.0, 0.2646], ["In", 0.25, 0.25, 0.2646], ["In", 0.0, 0.5, 0.2646], ["In", 0.25, 0.75, 0.2646], ["In", 0.5, 0.0, 0.2646], ["In", 0.75, 0.25, 0.2646], ["In", 0.5, 0.5, 0.2646], ["In", 0.75, 0.75, 0.2646], ["P", 0.125, 0.375, 0.2205], ["P", 0.375, 0.125, 0.2205], ["P", 0.125, 0.875, 0.2205], ["P", 0.375, 0.625, 0.2205], ["P", 0.625, 0.375, 0.2205], ["P", 0.875, 0.125, 0.2205], ["P", 0.625, 0.875, 0.2205], ["P", 0.875, 0.625, 0.2205], ["In", 0.0, 0.25, 0.1764], ["In", 0.25, 0.0, 0.1764], ["In", 0.0, 0.75, 0.1764], ["In", 0.25, 0.5, 0.1764], ["In", 0.5, 0.25, 0.1764], ["In", 0.75, 0.0, 0.1764], ["In", 0.5, 0.75, 0.1764], ["In", 0.75, 0.5, 0.1764], ["P", 0.125, 0.125, 0.1323], ["P", 0.375, 0.375, 0.1323], ["P", 0.125, 0.625, 0.1323], ["P", 0.375, 0.875, 0.1323], ["P", 0.625, 0.125, 0.1323], ["P", 0.875, 0.375, 0.1323], ["P", 0.625, 0.625, 0.1323], ["P", 0.875, 0.875, 0.1323], ["In", 0.9998, 0.9999, 0.0875], ["In", 0.2534, 0.2445, 0.0876], ["In", 0.0095, 0.4965, 0.0886], ["In", 0.2507, 0.7424, 0.0877], ["In", 0.5048, 0.9965, 0.0874], ["In", 0.7508, 0.2469, 0.0873], ["In", 0.5061, 0.4974, 0.0869], ["In", 0.7411, 0.7542, 0.0879], ["P", 0.138, 0.376, 0.0429], ["P", 0.3766, 0.1154, 0.0434], ["P", 0.1109, 0.8597, 0.0435], ["P", 0.3822, 0.6249, 0.0429], ["P", 0.6261, 0.3639, 0.0395], ["P", 0.8752, 0.1232, 0.0411], ["P", 0.6247, 0.8786, 0.0385], ["P", 0.8729, 0.622, 0.0488], ["In", 0.0051, 0.2535, 0.0012], ["In", 0.2471, 0.9788, 0.0046], ["In", 0.9509, 0.7671, 0.0013], ["In", 0.299, 0.4631, 0.9998], ["In", 0.5027, 0.2258, 0.9947], ["In", 0.7511, 0.0103, 0.9918], ["In", 0.473, 0.7788, 0.996], ["In", 0.7844, 0.477, 0.0048], ["O", 0.2411, 0.5007, 0.5597], ["O", 0.1126, 0.5695, 0.4712], ["O", 0.142, 0.9699, 0.9432], ["O", 0.0366, 0.2314, 0.7312], ["O", 0.5907, 0.2766, 0.6673], ["O", 0.2052, 0.698, 0.6296], ["Dy", 0.6252, 0.0288, 0.5299], ["O", 0.9537, 0.9698, 0.6245], ["O", 0.802, 0.7329, 0.7359], ["Si", 0.8581, 0.0473, 0.6016], ["O", 0.3746, 0.001, 0.6989], ["O", 0.7715, 0.596, 0.8006], ["O", 0.5753, 0.8429, 0.7921], ["O", 0.8098, 0.1407, 0.6343], ["O", 0.012, 0.1583, 0.9368], ["O", 0.0518, 0.7616, 0.7968], ["O", 0.4381, 0.0376, 0.5047], ["Dy", 0.29, 0.8185, 0.6758], ["O", 0.3347, 0.8366, 0.7821], ["Si", 0.0909, 0.6651, 0.6554], ["O", 0.4602, 0.5364, 0.4931], ["O", 0.9058, 0.3689, 0.4856], ["O", 0.9134, 0.4926, 0.877], ["Si", 0.0973, 0.1465, 0.763], ["O", 0.7328, 0.537, 0.9498], ["O", 0.2132, 0.5467, 0.9559], ["Dy", 0.4638, 0.3069, 0.6235], ["O", 0.7547, 0.5126, 0.6037], ["O", 0.4605, 0.2521, 0.5609], ["O", 0.6511, 0.8563, 0.8984], ["Dy", 0.5483, 0.7227, 0.5141], ["Dy", 0.1104, 0.646, 0.7437], ["Dy", 0.0278, 0.8378, 0.9059], ["Dy", 0.1185, 0.0702, 0.6026], ["O", 0.6537, 0.2063, 0.4986], ["O", 0.2878, 0.6702, 0.7176], ["O", 0.9661, 0.6601, 0.6371], ["O", 0.5007, 0.7888, 0.7128], ["O", 0.3868, 0.9146, 0.627], ["Dy", 0.4603, 0.9614, 0.7594], ["Dy", 0.7281, 0.1849, 0.7911], ["Dy", 0.0094, 0.3264, 0.8411], ["O", 0.4252, 0.253, 0.8544], ["O", 0.8185, 0.9773, 0.7037], ["Dy", 0.6371, 0.0335, 0.9051], ["O", 0.4391, 0.1003, 0.8021], ["O", 0.9485, 0.0093, 0.8811], ["O", 0.9383, 0.5613, 0.752], ["Si", 0.9092, 0.1185, 0.9059], ["O", 0.6459, 0.9011, 0.4853], ["O", 0.6251, 0.1337, 0.8476], ["O", 0.6457, 0.3897, 0.8858], ["O", 0.1226, 0.3763, 0.8933], ["O", 0.6612, 0.4711, 0.538], ["O", 0.1576, 0.0052, 0.6651], ["Dy", 0.8088, 0.3842, 0.9119], ["Dy", 0.8541, 0.4811, 0.5413], ["O", 0.4406, 0.7051, 0.6462], ["O", 0.6246, 0.0519, 0.7461], ["Dy", 0.1588, 0.3819, 0.599], ["O", 0.1707, 0.2325, 0.565], ["O", 0.3766, 0.6958, 0.5472], ["O", 0.5635, 0.0146, 0.6502], ["O", 0.9767, 0.374, 0.5745], ["Si", 0.5313, 0.6817, 0.6832], ["O", 0.828, 0.0134, 0.7973], ["O", 0.0895, 0.7702, 0.6907], ["O", 0.5131, 0.6068, 0.813], ["Dy", 0.3115, 0.1677, 0.528], ["Dy", 0.4266, 0.6864, 0.7645], ["O", 0.1526, 0.9175, 0.8611], ["Dy", 0.9021, 0.3647, 0.7362], ["O", 0.9055, 0.8521, 0.4624], ["O", 0.6128, 0.6715, 0.5744], ["O", 0.6431, 0.623, 0.8803], ["O", 0.1203, 0.5502, 0.6802], ["O", 0.2308, 0.0092, 0.5567], ["O", 0.4991, 0.5632, 0.7064], ["O", 0.9047, 0.3778, 0.9716], ["O", 0.3889, 0.5076, 0.8941], ["Si", 0.141, 0.1099, 0.943], ["O", 0.8585, 0.3237, 0.7998], ["Dy", 0.9915, 0.9388, 0.6899], ["Dy", 0.5938, 0.3816, 0.7209], ["Dy", 0.0614, 0.5378, 0.92], ["O", 0.1883, 0.4613, 0.7512], ["O", 0.5957, 0.095, 0.9669], ["Dy", 0.3202, 0.6572, 0.9181], ["O", 0.4839, 0.6652, 0.9501], ["O", 0.7396, 0.5142, 0.7255], ["O", 0.8871, 0.4125, 0.6715], ["Dy", 0.6932, 0.117, 0.6874], ["Si", 0.6344, 0.5361, 0.5807], ["O", 0.3139, 0.4217, 0.6369], ["O", 0.2615, 0.6082, 0.799], ["O", 0.7517, 0.9902, 0.5789], ["Dy", 0.3569, 0.5937, 0.6003], ["O", 0.3673, 0.3043, 0.4834], ["Dy", 0.0199, 0.7244, 0.4889], ["O", 0.1403, 0.6832, 0.8871], ["O", 0.9705, 0.6906, 0.9464], ["O", 0.3491, 0.879, 0.9644], ["O", 0.9054, 0.1192, 0.4871], ["Si", 0.4868, 0.134, 0.8463], ["O", 0.4145, 0.3605, 0.9637], ["O", 0.1588, 0.1777, 0.484], ["Dy", 0.0161, 0.2295, 0.5216], ["O", 0.1007, 0.2357, 0.6426], ["O", 0.7496, 0.2569, 0.7292], ["Si", 0.8058, 0.607, 0.7533], ["Dy", 0.3019, 0.3424, 0.8926], ["Dy", 0.5283, 0.3476, 0.5116], ["O", 0.52, 0.4821, 0.6002], ["O", 0.9145, 0.6352, 0.5255], ["Dy", 0.9982, 0.9733, 0.816], ["Dy", 0.279, 0.5807, 0.5052], ["Dy", 0.5696, 0.837, 0.615], ["O", 0.5764, 0.3351, 0.7855], ["O", 0.6527, 0.6927, 0.6611], ["Dy", 0.7355, 0.9028, 0.7572], ["O", 0.8347, 0.8639, 0.9675], ["O", 0.3665, 0.1456, 0.6417], ["Dy", 0.6352, 0.4831, 0.828], ["Dy", 0.8153, 0.5805, 0.6607], ["O", 0.2023, 0.7673, 0.4983], ["O", 0.4017, 0.3457, 0.7236], ["O", 0.1598, 0.1454, 0.9894], ["O", 0.0612, 0.0148, 0.7517], ["O", 0.5252, 0.8821, 0.5561], ["Dy", 0.768, 0.7199, 0.9178], ["O", 0.2407, 0.1479, 0.9132], ["O", 0.0624, 0.1597, 0.8101], ["Dy", 0.3403, 0.8814, 0.5342], ["O", 0.0748, 0.4962, 0.8166], ["O", 0.8924, 0.7608, 0.8711], ["O", 0.799, 0.0943, 0.9332], ["Dy", 0.3031, 0.9568, 0.9015], ["O", 0.2657, 0.3802, 0.8217], ["Dy", 0.2246, 0.1606, 0.6883], ["Dy", 0.9402, 0.6286, 0.8289], ["Dy", 0.3034, 0.4888, 0.6992], ["Si", 0.2028, 0.483, 0.7992], ["Si", 0.4263, 0.024, 0.6536], ["Dy", 0.922, 0.2859, 0.6297], ["Dy", 0.5477, 0.7626, 0.8513], ["Dy", 0.2215, 0.7738, 0.8287], ["O", 0.234, 0.1668, 0.7552], ["O", 0.6459, 0.6585, 0.4634], ["O", 0.8861, 0.2326, 0.8803], ["O", 0.4572, 0.0403, 0.8808], ["O", 0.4133, 0.823, 0.4716], ["O", 0.3678, 0.7938, 0.874], ["Dy", 0.5536, 0.506, 0.9252], ["O", 0.9473, 0.1287, 0.575], ["Dy", 0.3812, 0.2756, 0.784]]}, "definitions": "The barrier for holes is the channel's valence edge less the insulator's, and that for electrons is the insulator's conduction edge less the channel's. By our own rule, the glass's valence edge passes over one filled level for every 20 anions, which in oxides usually puts it 0.2 to 0.7 eV under the highest, and with nitrogen can put it further. Its conduction edge passes over up to as many empty levels that are spread over fewer than ten atoms.", "run_times": ["r²SCAN and HSE06 on the channel's crystal in our DFT code (8 atoms): 28 s on 16 vCPUs (AMD EPYC).", "melt, quench and vibrations of the glass with PET-MAD, 6 runs (104 atoms): 2,718 to 3,386 s each on 4 vCPUs (AMD EPYC).", "r²SCAN relaxation of the glass in our DFT code, 6 runs (104 atoms): 102 to 587 s each on 16 vCPUs (AMD EPYC, Intel Xeon).", "levels of the glass in our DFT code, once with HSE06 and twice with dielectric-dependent PBE0, 6 runs (104 atoms): 257 to 673 s each on 16 vCPUs (AMD EPYC, Intel Xeon).", "melt and quench of the insulator on the channel with PET-MAD, 10 runs (243 atoms): 909 to 1,371 s each on 16 vCPUs (AMD EPYC, Intel Xeon).", "r²SCAN relaxation of the stack in our DFT code, 10 runs (243 atoms): 251 to 944 s each on 16 vCPUs (AMD EPYC, Intel Xeon)."]}